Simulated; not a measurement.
{"formula": "ZnGaAlF6", "space_group": "P312", "property": "piezoelectric response", "method": {"name": "r²SCAN, from the Berry phases and stresses of strained cells, the Born charges and the vibrations at Γ, at 0 K", "program": "dft", "known_error": "In our tests of r²SCAN on three crystals like wurtzite, d₃₃ was 2 to 20% from the measured one, and a soft crystal's coefficients, or those whose electrons' and atoms' parts largely cancel, can be much further off."}, "notes": ["The coefficients are the independent ones of one domain, in Voigt's notation, with x along a and y in the plane of a and b. e is for a held strain, and d for a free crystal. Both change sign in the inverted crystal.", "The remaining notes are on the crystal's structure and ground state.", "The gap of a halide in r²SCAN is typically 25 to 35% too narrow, by our tests."], "values": {"largest_longitudinal_e_C_per_m2": 0.41, "largest_longitudinal_d_pC_per_N": 11.7, "largest_shear_d_pC_per_N": 24.3, "size_of_hydrostatic_d_pC_per_N": 0.0, "largest_longitudinal_g_mV_m_per_N": 115, "largest_thickness_coupling_k2_percent": 1.9, "largest_shear_thickness_coupling_k2_percent": 8.9, "largest_clamped_film_e31f_C_per_m2": 0.66, "largest_harvesting_figure_GPa": 4.6, "e_C_per_m2": {"e14": 0.0, "e22": -0.41}, "d_pC_per_N": {"d14": 9.5, "d22": -11.7}, "elastic_constants_GPa": {"C11": 96.5, "C12": 58.2, "C13": 27.8, "C33": 42.2, "C44": 10.0, "C15": 3.9}}, "structure": {"cell": {"a": 5.162, "c": 5.583}, "sites": [["Zn", "1a", 0, 0, 0], ["Ga", "1d", "1/3", "2/3", 0.5], ["Al", "1e", "2/3", "1/3", 0], ["F", "6l", 0.3644, 0.0572, 0.8156]], "relaxed_in": "r²SCAN", "starting_structure": "a calculated one from the Alexandria database"}, "ground_state": {"method": "r²SCAN", "program": "dft", "energy_above_hull_meV_per_atom": 118, "magnetic_order": "none"}, "notes_on_the_results": {"notes": ["The longitudinal e is largest in size along the lattice's [1 −1 0], at −0.41 C/m². Of that, −0.02 comes from the electrons with the atoms held, and −0.39 from the atoms' shifts.", "A plate's most nearly longitudinal thickness vibration has a coupling k² of up to 1.9%, with the plate's normal along the lattice's [1 −1 0]. Along it, the static permittivity with the cell held is 10.4, and the stiffness against stretching is 96 GPa. A shear thickness vibration's k² is up to 8.9%, with the normal along (x, y, z) = (1.00, 0.00, 0.07). Its motion is along (x, y, z) = (0.00, 1.00, 0.00), with an e of 0.41 C/m² in size and a stiffness at zero field of 18.6 GPa. The static permittivity along that normal is 10.5.", "In a film that its substrate holds in the plane, the transverse coefficient e₃₁,f, which is the charge on its faces for a stretch in the plane, is up to 0.66 C/m² in size, with the film's normal along the lattice's [1 −1 0]. With that normal, e₃₁,f is +0.66 C/m² for a stretch along (x, y, z) = (0.50, 0.87, 0.04), against +0.12 for one across that. Of the +0.66, +0.03 comes from the electrons with the atoms held, and +0.63 from the atoms' shifts. The harvesting figure e₃₁,f²/ε is up to 4.6 GPa, with the normal along the lattice's [1 −1 0], where the film's relative permittivity is 10.6.", "In size, the largest longitudinal d is 11.7 pC/N, along the lattice's [1 −1 0]. The largest voltage coefficient g of a plate with electrodes on its faces, which is d over the free crystal's permittivity, both along its normal, is 115 mV m/N, along the lattice's [1 −1 0]. The largest shear coefficient of any cut is 24.3 pC/N in size, with the field along (x, y, z) = (0.98, 0.00, 0.19), and the shear in a plane that contains the field. The crystal isn't polar, so an equal pressure on all sides gives no polarisation."]}, "run_times": {"this_property": ["r²SCAN DFPT Γ-point phonons, permittivity and Born charges with their ground state (9 atoms, 81 k-points, further k-points of its own for the field's response): 32 s on 16 vCPUs (Intel Xeon).", "r²SCAN single point with Berry-phase polarisation, 5 runs (9 atoms, 5×5×5 k-mesh): 12 to 18 s each on 4 vCPUs (Intel Xeon), summing to 76 s.", "Together these used 14 vCPU-minutes."]}}